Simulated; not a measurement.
{"formula": "Y6Si2AsSe3", "space_group": "C2/m", "property": "plasma frequency and Fermi velocity", "method": {"name": "r²SCAN", "program": "The DFT code and BoltzTraP2 26.3.1", "known_error": "In our tests on 28 metals, its plasma frequencies missed the measured ones by 13% in the median and were mostly too high, most of all in the magnets Fe and FeSn, at 1.7 and 2.6 times the measured."}, "notes": ["BoltzTraP2 interpolated the bands from 205 irreducible k-points. The sums over the Fermi surface are at 300 K, without spin–orbit coupling. The plasma frequency is Drude's, unscreened. All electrons are taken to have one mean free path λ, which isn't calculated. Correlations that make electrons heavier are left out."], "structure": {"cell": {"a": 18.003, "b": 4.108, "c": 8.261, "beta": 103.57}, "sites": [["Y", "4i", 0.165, 0, 0.0947], ["Y", "4i", 0.1702, 0, 0.5754], ["Y", "4i", 0.4945, 0, 0.7546], ["Si", "4i", 0.3336, 0, 0.6672], ["As", "2a", 0, 0, 0], ["Se", "2c", 0, 0, 0.5], ["Se", "4i", 0.335, 0, 0.1657]], "relaxed_in": "r²SCAN", "starting_structure": "a calculated one from the Alexandria database"}, "values": {"plasma_frequency_eV": 3.15, "rms_fermi_velocity_1e5_m_per_s": 7.18, "resistivity_times_mean_free_path_1e-16_ohm_m2": 36.8, "lowest_plasma_frequency_eV": 2.7, "highest_plasma_frequency_eV": 3.46, "resistivity_times_mean_free_path_along_best_axis_1e-16_ohm_m2": 31.5, "resistivity_times_mean_free_path_along_worst_axis_1e-16_ohm_m2": 47.1}, "ground_state": {"method": "r²SCAN", "program": "dft", "energy_above_hull_meV_per_atom": 4, "magnetic_order": "none"}, "notes_on_the_results": {"notes": ["The plasma frequency is 3.46 eV along b, 3.22 at 8° from the normal to the ab plane and 2.70 at 8° from a, with a root mean square of 3.15. On their own k-mesh, these sums have 0.18 states per eV and atom at the Fermi level.", "The resistivity times λ is 31.5 × 10⁻¹⁶ Ω m² along b, 34.9 at 12° from the normal to the ab plane and 47.1 at 12° from a, with a harmonic mean of 36.8."]}, "run_times": {"this_property": ["r²SCAN single point with band energies, 3 runs (12 atoms, 160 k-points): from 14 s (bands at 85 k-points) to 24 s (bands at 320 k-points) on 16 vCPUs (AMD EPYC), summing to 55 s.", "BoltzTraP2, band interpolation and Boltzmann transport, 2 runs (12 atoms, 4 bands): 5 s (85 irreducible k-points) and 5 s (205 irreducible k-points) on 4 vCPUs (AMD EPYC).", "Together these used 15 vCPU-minutes."]}}